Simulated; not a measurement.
{"formula": "Na2Ca(SO4)2", "space_group": "C2/c", "property": "lattice thermal conductivity", "of": {"temperature_K": 300}, "method": {"name": "the phonons' Boltzmann equation with three-phonon, four-phonon and isotope scattering, and wave-like tunnelling between branches, on forces from r²SCAN", "program": "The DFT code, phono3py 4.13 and FourPhonon 1.3, with our own scripts for the force constants", "known_error": "In our tests near 300 K, some in PBEsol, crystals that were too anharmonic for this method or had imaginary modes came out at 0.3 to 4 times the measured value."}, "notes": ["An element's sites are numbered in the order in which the structure lists them.", "Wavevectors q are in the reciprocal axes of the conventional cell.", "The remaining notes are on the crystal's structure and ground state.", "The gap in r²SCAN is typically 20 to 30% too narrow, by our tests."], "caution": "Some of these results are doubtful; see the notes after them.", "values": {"conductivity_W_per_m_K": null}, "structure": {"cell": {"a": 10.04, "b": 8.278, "c": 8.473, "beta": 111.32}, "sites": [["Na", "8f", 0.1402, 0.0526, 0.4353], ["Ca", "4e", 0, 0.5604, 0.25], ["S", "8f", 0.1852, 0.285, 0.1891], ["O", "8f", 0.1134, 0.128, 0.1331], ["O", "8f", 0.1241, 0.4139, 0.0615], ["O", "8f", 0.1597, 0.2278, 0.7748], ["O", "8f", 0.1616, 0.3354, 0.3455]], "relaxed_in": "r²SCAN", "starting_structure": "a measured one from the Crystallography Open Database"}, "ground_state": {"method": "r²SCAN", "program": "dft", "energy_above_hull_meV_per_atom": 0, "magnetic_order": "none"}, "notes_on_the_results": {"notes": ["The conductivity isn't settled, since the calculation gives its phonons a mean width of 8.3% of their frequencies, which is too wide for the method, whose limit is 8%. That width may be the method's error, since the crystal has stiff bonds, with phonons up to 1221 cm⁻¹, and where such bonds swing, as in a molecular ion, this method can overstate four-phonon scattering. Without four-phonon scattering, whose calculated rates are unsure once they are so high, the mean width would be 4.6%. The fitted force constants give no imaginary phonon.", "The solution itself came to 1.01 W/(m K), as a mean over directions. That and the figures below may be far off, and count as no values. In our tests, crystals that were too anharmonic mostly came out at 0.4 to 0.9 times their measured conductivities, but CuI at 4 times. The force constants were fitted to the forces in 70 randomly displaced supercells, with Born charges found by perturbation theory with r²SCAN.", "By direction, the solution came to 0.95 W/(m K) along a, 1.11 along b and 0.96 along c, and its principal values are 0.93, 0.99 and 1.11. The lowest lies 29° from a.", "The heat capacity is 2.25 MJ/(m³ K). In displacements as large as classical thermal motion's, the cubic forces are 13% of the harmonic ones. The strongest bonds set that figure, which says little of a loosely held atom. Over all the modes, most of which carry little heat, the phonons' widths are on average 8.3% of their frequencies, and would be 4.6% without four-phonon scattering. Four-phonon collisions make 27% of the scattering of those that carry the heat.", "Half of the heat is carried by phonons below 49 cm⁻¹, and nine tenths below 248, in a spectrum that reaches 1221 and whose widest gap runs from 645 to 989. Half is carried by free paths of over 4.6 nm, in modes that hold 0.64% of the heat capacity. Half is carried by phonons that are faster than 2.6 km/s, and half by those that live longer than 1.9 ps. These medians follow whichever modes still carry the heat, so more scattering can raise them.", "By frequency, in steps of 50 cm⁻¹ from zero, the shares of the heat are 51, 22, 8, 6, 4, 4 and 1%, with 5% above 350. By branch, counted from the lowest at each wavevector, the first 6 carry 26, 25, 16, 2, 2 and 1%, and the other 72 together 29%.", "These are the 8 modes with the largest shares of the heat on this mesh of 250 wavevectors, each with its number of equivalent wavevectors, its frequency, speed and lifetime, and their joint share: branch 1 at q = (0, 1/5, 0), ×2, 28 cm⁻¹, 3.4 km/s, 9.5 ps, 4.3%; branch 1 at q = (1/5, 1/5, 0), ×4, 32 cm⁻¹, 2.9 km/s, 6.9 ps, 3.7%; branch 2 at q = (0, 0, 1/5), ×2, 28 cm⁻¹, 3.3 km/s, 7.3 ps, 3.1%; branch 3 at q = (1/5, 0, 0), ×2, 38 cm⁻¹, 4.9 km/s, 4.0 ps, 3.0%; branch 3 at q = (0, 0, 1/5), ×2, 44 cm⁻¹, 4.8 km/s, 3.0 ps, 2.7%; branch 3 at q = (0, 1/5, 0), ×2, 47 cm⁻¹, 5.5 km/s, 2.2 ps, 2.6%; branch 2 at q = (1/5, 0, 0), ×2, 27 cm⁻¹, 3.5 km/s, 6.5 ps, 2.5%; branch 1 at q = (1/5, 1/5, −1/5), ×4, 29 cm⁻¹, 2.4 km/s, 6.8 ps, 2.5%. The modes nearest Γ also stand for the longer waves that the mesh misses, so their shares, and those of the lowest frequencies, depend on the mesh. The four-phonon rates are sampled at random, so the lifetime and share of a mode that is scattered mostly that way can be far off.", "It would be 25% higher without four-phonon scattering, the same with one isotope of each element, and the same by relaxation times. Tunnelling between modes gives 51% of it, or 0.52 W/(m K), which is left out of the shares of the heat above. Our own correction for the longest sound waves, which phono3py's mesh samples poorly, gives 9% of the conductivity. In grains of 100 nm, whose walls scatter every phonon, it is 0.97 W/(m K), or 96% as much. That includes 0.52 W/(m K) of tunnelling, which was calculated again with the walls' scattering added to the modes' widths. Of the heat in those grains, tunnelling aside, half is carried below 55 cm⁻¹ and nine tenths below 266, and the lowest three branches carry 64%. With tunnelling, the conductivity within such a grain is 0.91 W/(m K) along a, 1.05 along b and 0.92 along c. Tunnelling isn't calculated again for the mean values without four-phonon scattering and with one isotope of each element, but is held at 0.52 W/(m K).", "By the fitted force constants, the lowest optical mode at Γ is 77 cm⁻¹, with 44% of its kinetic energy on O (18% on O4 and 14% on O3), 28% on Na and 21% on S; and the lowest mode of the waves that double the cell, at q = (0, 0, 1/2), is 53 cm⁻¹, with 48% of its kinetic energy on O (16% on O4 and 15% on O3), 22% on S, 16% on Ca and 14% on Na. A mode can be low because its atoms are heavy, so these shares needn't show which atom is held most loosely.", "At 300 K its phonons are strongly damped. Heat then also shifts their frequencies, which is left out, and can change the value by a third or more. The widths and the four-phonon share may be too high, and the conductivity too low, since the crystal has stiff bonds, with phonons up to 1221 cm⁻¹, and where such bonds swing, as in a molecular ion, this method can overstate four-phonon scattering.", "A separate calculation of its harmonic spectrum, by frozen waves, found no imaginary mode at its own wavevectors."]}, "run_times": {"this_property": ["Drawing of randomly displaced supercells: 3 s on 4 vCPUs (AMD EPYC).", "r²SCAN single point, 68 runs: from 4 s (104 atoms, 2 k-points) to 25 s (130 atoms, 6 k-points) on 16 vCPUs (AMD EPYC), summing to 13 min.", "r²SCAN single point, 6 runs: from 15 s (78 atoms, 2 k-points) to 21 s (130 atoms, 1 k-point) on 4 vCPUs (AMD EPYC), summing to 1.8 min.", "r²SCAN DFPT permittivity and Born charges with their ground state (26 atoms, 32 k-points, further k-points of its own for the field's response): 17 s on 16 vCPUs (AMD EPYC).", "phono3py and FourPhonon, phonon Boltzmann transport with three-phonon scattering and randomly sampled four-phonon processes, after a fit of force constants to given forces (26 atoms, 250 three-phonon q-points): 8.9 min on 16 vCPUs (AMD EPYC).", "Together these used 6.1 vCPU-hours."]}}